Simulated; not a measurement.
{"formula": "Zr2IrAl8", "space_group": "P4/mmm", "property": "optical response and colour of a metal", "method": {"name": "r²SCAN", "program": "dft", "known_error": "In our tests on 21 metals, its reflectance near 633 nm missed the measured one by 4 percentage points in the median, but by 19 to 28 in copper, TiN and AuAl₂, and in an earlier test by 38 in VN."}, "notes": ["The spectrum is that of independent particles, without local fields or spin–orbit coupling. The free electrons' damping isn't calculated, but taken as 0.1 eV. The transitions between bands are smeared by 0.1 eV, and their lifetimes, which would smooth peaks and dips, are left out.", "A reflectance is a flat surface's at normal incidence, and the colour is that of its mirror reflection in daylight. They and ε are means over polarisations. The film is free-standing and has that mean ε, and the sunlight is AM1.5G. The sphere is far smaller than the wavelength, and a value for a range is a mean over photon energy.", "The lowest plasmon is taken as the first energy at which ε₁ rises through zero with an ε₂ under 2, or under 5 if that zero is sharp. The strongest peak of energy loss can lie far higher. Over 8 eV ε₁ often grazes zero, so the plasmon can be many eV wide, and another zero could have counted. Its energy hasn't been tested against measurement."], "structure": {"cell": {"a": 4.159, "c": 10.845}, "sites": [["Zr", "2g", 0, 0, 0.3138], ["Ir", "1a", 0, 0, 0], ["Al", "2e", 0, 0.5, 0.5], ["Al", "2h", 0.5, 0.5, 0.3102], ["Al", "4i", 0, 0.5, 0.1259]], "relaxed_in": "r²SCAN", "starting_structure": "a calculated one from the Alexandria database"}, "values": {"unscreened_plasma_energy_of_free_electrons_eV": 4.94, "least_unscreened_plasma_energy_over_polarisations_eV": 3.57, "polarisation_of_plasmon_and_onset": "across c", "lowest_plasmon_eV": 16.84, "interband_onset_eV": null, "reflectance_percent": {"450 nm": 48, "550 nm": 49, "633 nm": 52, "650 nm": 51}, "permittivity_at_633_nm": {"ε1": 1.4, "ε2": 19}, "interband_ε2": {"0.5 eV": 44, "0.75 eV": 30, "1 eV": 31, "1.25 eV": 24, "1.5 eV": 17, "2 eV": 19, "3 eV": 15, "5 eV": 13}, "colour_CIELAB": {"L*": 76, "a*": 3, "b*": 2, "C*": 3}, "sunlight_absorbed_by_an_opaque_piece_percent": 42, "daylight_through_a_10_nm_film_percent": 27, "width_of_hyperbolic_range_eV": 0.0, "absorption_of_a_small_sphere_in_water_um2_per_um3": {"400 to 700 nm": 15, "700 to 1350 nm": 6.6}, "mean_interband_ε2_from_800_to_2500_nm": 28}, "ground_state": {"method": "r²SCAN", "program": "dft", "energy_above_hull_meV_per_atom": 19, "magnetic_order": "none"}, "notes_on_the_results": {"notes": ["The free electrons' plasma energy is 4.94 eV (5.5 across c and 3.6 along c). The plasmon is given for light polarised across c, where the crystal conducts best. That polarisation's ε₁ first rises through zero at 1.71 eV, but with an ε₂ of 15 that is too damped to count as a plasmon. The lowest zero that is sharp, or has little loss, is the plasmon at 16.84 eV.", "For light polarised across c, the ε₂ of the transitions between bands is already over 1 at 0.3 eV, the lowest energy that is looked at, so no onset is given. A clear window, in which it stays under 1 just above the plasmon, is looked for only where the plasmon lies under 5 eV.", "At 633 nm, depending on the polarisation, it reflects 50% across c and 55% along c, a contrast of 5 points.", "The absorption of a small sphere of it in water has no strong, clear peak between 0.5 and 5 eV, but rises to 41 μm² per μm³ by 5 eV. The sphere's plasmon needs ε₁ near −3.5 and a small ε₂.", "From 2.00 eV to 2.34 eV, ε₁ is negative for one polarisation and positive for another, and that is the widest of several such stretches. But to count as hyperbolic it has to be larger in size than ε₂ in both, and no such range is 0.05 eV wide. Within that stretch it comes nearest at 2.27 eV, where ε is 1.1 + 15i across c and −1.2 + 16i along c."]}, "run_times": {"this_property": ["r²SCAN single point with independent-particle optics (11 atoms, 324 k-points, 71 empty bands): 9.1 min on 4 vCPUs (AMD EPYC)."]}}